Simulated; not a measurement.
{"formula": "SrMgF4", "space_group": "P2_1", "property": "the gap and the moments in a hybrid functional", "method": {"name": "a hybrid functional, starting from the crystal as relaxed in r²SCAN", "program": "dft", "settings": {"hybrid": "r2SCAN0"}, "run_in": "r²SCAN0", "as_run": ["The DFT code calculated the crystal as relaxed in r²SCAN, with no atom moved, in r²SCAN0, which has 25% exact exchange at every range, with the rest of exchange and correlation from r²SCAN."], "in_general": "Bands and any moments are made self-consistent in the hybrid from the ground state's magnetic order, with atoms held and without spin–orbit coupling. The less a crystal screens, the more exact exchange it needs. In our tests against 125 nonmagnetic solids' measured gaps, HSE06 was mostly nearer where PBE0 gave under 5 eV, which averaged 0.5 too wide. PBE0 was nearer above. Beyond 6.5 eV both fell short. The DFT code gives the levels and the moments, and our own scripts find the band edges among them."}, "notes": ["The DFT code calculated the crystal as relaxed in r²SCAN, with no atom moved, in r²SCAN0, which has 25% exact exchange at every range, with the rest of exchange and correlation from r²SCAN."], "structure": {"cell": {"a": 7.473, "b": 16.888, "c": 7.801, "beta": 105}, "sites": [["Sr", "2a", 0.1576, 0, 0.1632], ["Sr", "2a", 0.1521, 0.67, 0.6604], ["Sr", "2a", 0.1681, 0.3349, 0.6652], ["Sr", "2a", 0.1821, 0.6799, 0.1679], ["Sr", "2a", 0.2151, 0.0187, 0.683], ["Sr", "2a", 0.2318, 0.3542, 0.1828], ["Mg", "2a", 0.3263, 0.8596, 0.4563], ["Mg", "2a", 0.3262, 0.8571, 0.9559], ["Mg", "2a", 0.3319, 0.1936, 0.9598], ["Mg", "2a", 0.3387, 0.1927, 0.4557], ["Mg", "2a", 0.3383, 0.5245, 0.4621], ["Mg", "2a", 0.3428, 0.5251, 0.9584], ["F", "2a", 0.0892, 0.9198, 0.8712], ["F", "2a", 0.0958, 0.5839, 0.3864], ["F", "2a", 0.0984, 0.9248, 0.4287], ["F", "2a", 0.1006, 0.2591, 0.9276], ["F", "2a", 0.113, 0.2598, 0.3744], ["F", "2a", 0.1118, 0.5888, 0.9134], ["F", "2a", 0.16, 0.7656, 0.4276], ["F", "2a", 0.171, 0.1002, 0.4007], ["F", "2a", 0.172, 0.4334, 0.9029], ["F", "2a", 0.177, 0.0989, 0.9388], ["F", "2a", 0.2124, 0.4256, 0.446], ["F", "2a", 0.2091, 0.756, 0.9098], ["F", "2a", 0.275, 0.1906, 0.6921], ["F", "2a", 0.2763, 0.859, 0.1942], ["F", "2a", 0.3372, 0.5467, 0.7099], ["F", "2a", 0.3495, 0.507, 0.2118], ["F", "2a", 0.3821, 0.8705, 0.7192], ["F", "2a", 0.3841, 0.2072, 0.2193], ["F", "2a", 0.4206, 0.9723, 0.4557], ["F", "2a", 0.4237, 0.9681, 0.0051], ["F", "2a", 0.4312, 0.3054, 0.9497], ["F", "2a", 0.4344, 0.634, 0.4464], ["F", "2a", 0.4515, 0.2982, 0.5249], ["F", "2a", 0.4521, 0.63, 0.0381]], "relaxed_in": "r²SCAN", "starting_structure": "a measured one from the Crystallography Open Database"}, "values": {"band_gap_by_r²SCAN0_in_eV": 10.34}, "notes_on_the_results": {"notes": ["Band gap (r²SCAN0): 10.34 eV, direct, at Γ. r²SCAN's own gap is 7.72 eV, and direct."]}, "run_times": {"this_calculation": ["r²SCAN0 single point with band energies (72 atoms, 6 k-points, bands at 6 k-points): 2.9 min on 32 vCPUs (AMD EPYC)."]}}